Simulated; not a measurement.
{"formula": "SrAg4Al6", "space_group": "P-6m2", "property": "optical response and colour of a metal", "method": {"name": "r²SCAN", "program": "dft", "known_error": "In our tests on 21 metals, its reflectance near 633 nm missed the measured one by 4 percentage points in the median, but by 19 to 28 in copper, TiN and AuAl₂, and in an earlier test by 38 in VN."}, "notes": ["The spectrum is that of independent particles, without local fields or spin–orbit coupling. The free electrons' damping isn't calculated, but taken as 0.1 eV. The transitions between bands are smeared by 0.1 eV, and their lifetimes, which would smooth peaks and dips, are left out.", "A reflectance is a flat surface's at normal incidence, and the colour is that of its mirror reflection in daylight. They and ε are means over polarisations. The film is free-standing and has that mean ε, and the sunlight is AM1.5G. The sphere is far smaller than the wavelength, and a value for a range is a mean over photon energy. The dip is the lowest clear local minimum from 390 to 750 nm, and its place is only rough.", "r²SCAN puts the filled d bands of Ag too high, so any transitions from them begin too low, in a true metal by some tenths of an eV.", "The lowest plasmon is taken as the first energy at which ε₁ rises through zero with an ε₂ under 2, or under 5 if that zero is sharp. The strongest peak of energy loss can lie far higher. Over 8 eV ε₁ often grazes zero, so the plasmon can be many eV wide, and another zero could have counted. Its energy hasn't been tested against measurement."], "values": {"unscreened_plasma_energy_of_free_electrons_eV": 4.56, "least_unscreened_plasma_energy_over_polarisations_eV": 3.96, "polarisation_of_plasmon_and_onset": "along c", "lowest_plasmon_eV": 13.22, "interband_onset_eV": null, "reflectance_percent": {"450 nm": 64, "550 nm": 63, "633 nm": 69, "650 nm": 69}, "permittivity_at_633_nm": {"ε1": -14, "ε2": 23}, "dip_in_reflectance": {"wavelength_nm": 480, "reflectance_percent": 62}, "interband_ε2": {"0.5 eV": 124, "0.75 eV": 66, "1 eV": 54, "1.25 eV": 37, "1.5 eV": 34, "2 eV": 22, "3 eV": 15, "5 eV": 3.2}, "plasmonic_quality_−ε1/ε2_at_633_nm": 0.6, "colour_CIELAB": {"L*": 84, "a*": 4, "b*": 1, "C*": 4}, "sunlight_absorbed_by_an_opaque_piece_percent": 30, "daylight_through_a_10_nm_film_percent": 21, "width_of_hyperbolic_range_eV": 0.0, "absorption_of_a_small_sphere_in_water_um2_per_um3": {"400 to 700 nm": 13, "700 to 1350 nm": 3.5}, "mean_interband_ε2_from_800_to_2500_nm": 56}, "structure": {"cell": {"a": 7.466, "c": 4.277}, "sites": [["Sr", "1a", 0, 0, 0], ["Ag", "1c", "1/3", "2/3", 0], ["Ag", "3k", 0.7972, 0.2028, 0.5], ["Al", "3j", 0.5369, 0.4631, 0], ["Al", "3k", 0.2054, 0.7946, 0.5]], "relaxed_in": "r²SCAN", "starting_structure": "a calculated one from the Alexandria database"}, "ground_state": {"method": "r²SCAN", "program": "dft", "energy_above_hull_meV_per_atom": 17, "magnetic_order": "none"}, "notes_on_the_results": {"notes": ["The free electrons' plasma energy is 4.56 eV (4.0 across c and 5.6 along c). The plasmon is given for light polarised along c, where the crystal conducts best. With the transitions between bands, the lowest plasmon lies at 13.22 eV, where that polarisation's ε₁ rises through zero and ε₂, with the free electrons' part, is 0.76.", "For light polarised along c, the ε₂ of the transitions between bands is already over 1 at 0.3 eV, the lowest energy that is looked at, so no onset is given. A clear window, in which it stays under 1 just above the plasmon, is looked for only where the plasmon lies under 5 eV.", "At 633 nm, depending on the polarisation, it reflects 70% across c and 67% along c, a contrast of 2 points by the unrounded values.", "The absorption of a small sphere of it in water has no strong, clear peak between 0.5 and 5 eV, but rises to 141 μm² per μm³ by 5 eV. The sphere's plasmon needs ε₁ near −3.5 and a small ε₂."]}, "run_times": {"this_property": ["r²SCAN single point with independent-particle optics (11 atoms, 360 k-points, 66 empty bands): 31 min on 4 vCPUs (AMD EPYC)."]}}